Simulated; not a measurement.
{"series": "Crystals of M(C15H21Si) (C15H21Si is CC1=C(C)C(C[Si](C)(C)c2ccc[cH-]2)=C1C)", "what_changes": "the metal M, or the crystal's form", "about": "These values are gathered from the members' own records, and the series may have further members that aren't given here. A pair of members is compared in the methods that have both. The methods disagree on it if two put it in opposite orders, each by more than any stated margin, and it's otherwise too close to tell if one is within that margin. Signs are counted likewise. A percentage is null where the mean size is within the margin. Agreement between methods doesn't show that they're right.", "quantities": [{"quantity": "the static energy of sublimation, in kJ/mol", "methods_and_checks": ["Plane-wave PAW DFT in VASP 6.6.1, at 520 eV, without spin–orbit coupling. rev-vdW-DF2 relaxed the crystal, with its cell and in its starting symmetry unless a mode at Γ proved clearly unstable, and the free molecule. r²SCAN-D4, r²SCAN+rVV10 and, in all but the dearest crystals, PBE0-D4 are single points on those structures. The compound is taken to stay this crystal and to evaporate whole: melting, other crystal forms, the loss of a ligand and decomposition weren't calculated, so a value doesn't show that it can be sublimed. In a check against measurements, rev-vdW-DF2 met our marks for enthalpies and temperatures, but missed our mark for changes between like compounds. They're mostly halides, carbonyls, cyclopentadienyls and β-diketonates, with no amide or alkoxide. Some vibrations, single points and gases' shapes were redone after its first scores. On 69 measured crystals the enthalpy's mean error was 13% in rev-vdW-DF2, 13% in r²SCAN-D4, 19% in r²SCAN+rVV10 and 11% in PBE0-D4, with biases of +8%, +3%, +17% and +3%. Part of that is the measurements', as two of one compound differ by 13% on average, in the 39 that have several. In rev-vdW-DF2 the change between 92 like pairs was off by 14 kJ/mol (81% of its mean size), with the right sign in 40 of the 53 changes of 10 kJ/mol or more. On 29, the kelvins at which a measured pressure is reached were off by 8%, 12%, 8% and 12%, in that order of methods, and the pressures by a mean 1.0, 1.6, 1.0 and 1.7 powers of ten. For the 16 metal-organics, hypothetical packings included, log10 of the calculated pressure over the measured one averaged +1.2, +1.9, +0.1 and +2.4, and 9 M(acac)3's entropies of sublimation were 12 to 20% too high, which r²SCAN+rVV10's high enthalpies offset. Hypothetical packings were off by 24% in 25 enthalpies and 15% in 6 temperatures, in rev-vdW-DF2. The worst temperature, ZrBr4's, was off by -44%."], "members": [{"member": "Co(C15H21Si) in P-1, COD 4074071", "rev-vdW-DF2": 100.9, "r²SCAN-D4": 90.4, "r²SCAN+rVV10": 103.3, "PBE0-D4": 89.2}, {"member": "Rh(C15H21Si) in P-1, hypothetical, packed as its analogue in COD 4074071", "rev-vdW-DF2": 105.9, "r²SCAN-D4": 98.5, "r²SCAN+rVV10": 110.3, "PBE0-D4": 98.2}], "agreement": {"margin": 2.0, "all methods": {"on_each_member's_sign": {"agree": 2, "disagree": 0}, "on_each_pair's_order": {"agree": 1, "disagree": 0}}, "r²SCAN-D4 against rev-vdW-DF2": {"on_each_member's_sign": {"agree": 2, "disagree": 0}, "on_each_pair's_order": {"agree": 1, "disagree": 0}, "mean_difference": -8.95, "mean_absolute_difference_as_percent_of_the_mean_size": 8.7, "mean_absolute_difference_in_changes_between_members_as_percent_of_their_mean_size": 62.0}, "r²SCAN+rVV10 against rev-vdW-DF2": {"on_each_member's_sign": {"agree": 2, "disagree": 0}, "on_each_pair's_order": {"agree": 1, "disagree": 0}, "mean_difference": 3.4, "mean_absolute_difference_as_percent_of_the_mean_size": 3.3, "mean_absolute_difference_in_changes_between_members_as_percent_of_their_mean_size": 40.0}, "PBE0-D4 against rev-vdW-DF2": {"on_each_member's_sign": {"agree": 2, "disagree": 0}, "on_each_pair's_order": {"agree": 1, "disagree": 0}, "mean_difference": -9.7, "mean_absolute_difference_as_percent_of_the_mean_size": 9.4, "mean_absolute_difference_in_changes_between_members_as_percent_of_their_mean_size": 80.0}}}]}